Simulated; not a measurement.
{"formula": "Ca2Rh5InGe2", "space_group": "P4/mbm", "property": "orbital make-up of the electronic states", "method": {"name": "r²SCAN, with Löwdin's projections of the states", "program": "our DFT code", "known_error": "In our tests on 61 crystals, our DFT code and VASP agreed within 0.05 eV on a centre and 1 point on a share nine times in ten, but another choice of orbitals often changes a share by 10 to 60% of itself, and typically moves a centre by 0.1 eV, or by 0.3 for an early metal's d and 0.7 for a metal's p."}, "notes": ["Our DFT code projects the states on free atoms' orbitals, made orthogonal by Löwdin's method, and our own script averages over energy, so counts and shares are approximate.", "A shell's centre is the mean energy of the middle 80% of its filled states, over all its element's atoms, and its marks are the means around their 10% and 90% points. Its count includes its share of the bonds, so a formally empty shell has one too.", "Energies are from the Fermi level, and states are counted down to −12 eV, or −17 for In 5s, In 5p, Ge 4s and Ge 4p. A shell may have gaps between its marks, so its centre is a mean and needn't be a level. Weight in a distant band can pull a mark far out, and the centre too.", "Densities of states are of both spins, and are converged to about 5%, except beside narrow peaks and in dips. Those at the Fermi level are averaged over about 0.1 eV, so beside a steep edge they take in its tail.", "The rest of the states lies in shells that aren't named, such as most elements' outer s, or in no orbital, as between the atoms. Most metals' empty p shells aren't projected on, so their neighbours' counts and shares take in part of that weight.", "The empty d shell of Ca is projected on for the shares, and not for the counts.", "The d shell of Ca is wide enough to take in part of the neighbours' states, so its weight at the Fermi level can be too high.", "These states are calculated without spin–orbit coupling, which would split In 5p."], "values": {"filled_shells": {"Rh 4d": {"electrons_per_atom": 8.6, "centre_eV": -2.24, "lower_mark_eV": -4.3, "upper_mark_eV": -0.9}, "In 5s": {"electrons_per_atom": 1.2, "centre_eV": -6.09, "lower_mark_eV": -7.2, "upper_mark_eV": -3.5}, "In 5p": {"electrons_per_atom": 2.2, "centre_eV": -2.72, "lower_mark_eV": -5.5, "upper_mark_eV": -0.6}, "Ge 4s": {"electrons_per_atom": 1.4, "centre_eV": -9.68, "lower_mark_eV": -10.6, "upper_mark_eV": -5.9}, "Ge 4p": {"electrons_per_atom": 2.8, "centre_eV": -3.94, "lower_mark_eV": -5.5, "upper_mark_eV": -1.2}}, "states_at_the_fermi_level_per_eV_per_atom": 0.36, "mean_states_per_eV_per_atom_in_ranges_from_the_fermi_level": {"−1.5 to 0 eV": 0.95, "−0.3 to 0 eV": 0.43, "0 to 0.3 eV": 0.28, "0 to 1.5 eV": 0.34}, "shares_at_the_fermi_level_percent": {"Rh 4d": 59, "Ge 4p": 11, "In 5p": 10, "Ca 3d": 7, "Ge 4s": 1, "In 5s": 1, "the rest": 11}, "states_at_the_fermi_level_per_eV_per_atom_of_its_element": {"Ca 3d": 0.13, "Rh 4d": 0.43, "In 5s": 0.026, "In 5p": 0.37, "Ge 4s": 0.024, "Ge 4p": 0.19}}, "structure": {"cell": {"a": 9.942, "c": 3.46}, "sites": [["Ca", "4g", 0.1734, 0.6734, 0], ["Rh", "2c", 0, 0.5, 0.5], ["Rh", "8j", 0.0685, 0.2115, 0.5], ["In", "2a", 0, 0, 0], ["Ge", "4g", 0.3748, 0.8748, 0]], "relaxed_in": "r²SCAN", "starting_structure": "a calculated one from the Alexandria database"}, "ground_state": {"method": "r²SCAN", "program": "our DFT code", "energy_above_hull_meV_per_atom": 0, "magnetic_order": "none"}, "notes_on_the_results": {"notes": ["Within 1.5 eV of the Fermi level the density of states, per eV and atom and averaged over about 0.1 eV, is highest (2.31) at the lower end of that range. Within 1.5 eV of the Fermi level it is lowest (0.19) at +0.45 eV."]}, "run_times": {"this_property": ["Our DFT code, r²SCAN single point with density of states, 2 runs (20 atoms, 160 k-points, 931-point k-mesh for the density of states): 34 to 97 s each on 16 vCPUs.", "Of these, the runs added for the analysis of the shells (methods run: r²SCAN) used 9.1 vCPU-minutes.", "Of these, the runs added for the analysis of the Fermi level (methods run: r²SCAN) used 26 vCPU-minutes.", "A calculation may also rest on runs that weren't added for it."]}}